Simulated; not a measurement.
{"fragment": "SiH3Cl", "formula": "SiH3Cl", "covered_by": "Si*, 12 in the cell, or 8.9 a nm²", "face": "Mo₃Si(110)", "about": "Part of a network of reactions for the thermal atomic layer deposition of Mo3Si on itself. The slab was cut from the crystal at rev-vdW-DF2's lattice (a = 4.891 Å), and is 6.7 Å thick, with its lowest 44% of atoms held and Si outermost. In rev-vdW-DF2 it had the lowest surface energy of 15 endings of 5 low-index faces that aren't polar, each in its smallest cell, at chemical potentials midway between those of the film's equilibria with its two neighbouring solids. In rev-vdW-DF2's tests of this slab with Cl, CO and an adatom, a finer k-mesh than the energies' moved an energy of adsorption by up to 0.008 eV (0.5%), a wider cell (where the site was the same) by 0.005 eV (0.3%), and more held layers by 0.05 eV (3.1%), where the percentages are of those energies' mean size.", "method": "Plane-wave PAW DFT in our DFT code. rev-vdW-DF2 made the structures and vibrations, from starts that learned potentials proposed, and r²SCAN+rVV10, optB88-vdW and RPBE are single points on those structures. optB88-vdW is close kin to rev-vdW-DF2, so their agreement shows little. RPBE has no dispersion, so it binds large fragments too weakly, to the slab and to each other. A star marks what is adsorbed. Energies are electronic, with no zero-point energy unless they say so. PET-MAD ran with D3 dispersion. The slab is Mo48Si24, with its lowest 32 atoms held, in a cell of 1.35 nm² by 25 Å, with a dipole correction. Its k-mesh is 2×2 shifted for structures and 3×3 shifted for energies, which are extrapolated from a Gaussian smearing of 0.2 eV. Each energy had a search for lower electronic states. rev-vdW-DF2's also tested for a magnet, and the other methods have spin only where it found one. In a bond or a structure the slab's atoms are marked (s) and the layer's (l), and z is from the slab's highest atom under the layer alone. Atoms count as bonded within 1.22 times the sum of their covalent radii plus 0.1 Å, and hollows of different stacking aren't told apart. Wavenumbers are with the slab held still, so by the reduced mass the stretch of a bond to one of its atoms is too low, by up to about half where that atom is much the lighter. The layer is held still too, so the stretch of a heavy atom's bond to one of its light atoms can be several times too low. The layer serves as the surface. Its atoms stay near their places in the lowest arrangement found in which all touch the slab, and none of the slab's moves by over about 1.8 Å. Each energy is taken against that layer alone. Whatever the equation names is added to the whole layer. Whether such a layer would form, or last at a process's temperature, isn't tested here.", "the_layer_alone_in_rev-vdW-DF2": {"copies_by_their_bonds": {"Si to 3 Mo and 2 Si": 6, "Si to 2 Mo and 2 Si": 4, "Si to 3 Mo and 1 Si": 2}, "contacts_of_bonding_length_between_copies": {"Si–Si": 9}}, "known_errors": ["Against 9 binding energies of H, O and small molecules on Ru, Rh and Ir, derived from measurements, the mean absolute error was 0.33 eV (29% of the mean size) in rev-vdW-DF2, 0.49 (43%) in r²SCAN+rVV10, 0.33 (29%) in optB88-vdW and 0.29 (25%) in RPBE. In rev-vdW-DF2, all of them were too strong. RPBE's error is mostly that of NH₃ and two alkanes, which it binds too weakly or not at all. In rev-vdW-DF2, 7 differences between them of over 0.2 eV (0.61 on average) were 25% off, and 100% had the right sign. So rev-vdW-DF2 missed our pass mark (0.2 eV and 25%, with differences under 50% off and 85% right in sign). Trends between faces are barely tested. No measured case had a halogen, a precursor or a large ligand, or was on Mo or a compound.", "That check is of clean faces. Among spectators only two values were checked, water's binding among O on Ru and CO's barrier to burning among O on Rh (with 0.44 of a layer, against the measured 0.5), and the mean absolute error was 0.18 eV (20% of the mean size) in rev-vdW-DF2, 0.33 (37%) in r²SCAN+rVV10, 0.18 (21%) in optB88-vdW and 0.27 (30%) in RPBE. These are too few for a pass.", "A lower arrangement may exist. A fragment that is no step's reactant has seldom had such a start.", "Of 161 random states and tops on covered faces, a search twice as long from another seed found one lower by over 0.1 eV for 29 (18%), by 1.12 eV at most, and only a higher one for 25. It found one for 1 of the 2 that had none.", "In 14 random cases with no spin in the narrower cells, VASP's r²SCAN+rVV10 gave the saddles' heights over their two ends within 0.008 eV of this program's on average (1.0% of their mean size), and 0.04 eV at worst."], "search": "The learned potential PET-MAD relaxed 40 starts, and then 16 changes to the lowest. The starts brought the free molecule down onto the layer, so a lower form may lie behind a barrier. Another learned potential relaxed the lowest again, with more starts. DFT relaxed 5 of the proposed structures.", "reaction": "SiH3Cl(g) → SiH3Cl*", "its_energy_eV": {"covered": {"rev-vdW-DF2": -0.4, "r²SCAN+rVV10": -0.39, "optB88-vdW": -0.48, "RPBE": 0.18, "range": "0.66 eV, 182% of their mean size (0.09 eV without RPBE)", "signs": "differ, but only by RPBE's"}, "clean": {"rev-vdW-DF2": -1.57, "r²SCAN+rVV10": -1.69, "optB88-vdW": -1.43, "RPBE": -0.9}}, "rise_from_the_clean_face_eV": {"rev-vdW-DF2": 1.17, "r²SCAN+rVV10": 1.3, "optB88-vdW": 0.95, "RPBE": 1.07, "range": "0.35 eV, 31% of their mean size (0.35 eV without RPBE)", "signs": "agree"}, "in_rev-vdW-DF2": {"bonded": "no bond to the slab", "bonded_on_the_clean_face": "Si to 2 Mo and 2 Si; H to 1 Mo (×2)", "bonds_to_the_slab_Å": "none, and the nearest contact is 3.05 Å", "own_bonds_Å": {"Si1–H2": 1.49, "Si1–H3": 1.49, "Si1–H4": 1.49, "Si1–Cl5": 2.08}, "bader_charge_e": -0.04, "bader_charges_e": {"Si1": 2.68, "H2": -0.65, "H3": -0.64, "H4": -0.65, "Cl5": -0.77}, "work_function_eV": {"the_layer_alone": 4.97, "with_it": 4.91}, "wavenumbers_cm-1": "20 22 47 52 78 114 507 628 630 892 904 915 2161 2174 2191", "structure_Å": "Si1 0.00 0.00 3.77; H2 0.11 1.39 3.24; H3 -0.28 0.01 5.23; H4 -1.05 -0.77 3.04; Cl5 1.82 -0.95 3.48"}, "notes": ["SiH3Cl* is bound differently on the clean face (Si to 2 Mo and 2 Si; H to 1 Mo (×2)), so the two faces' values are of unlike states."], "run_times": ["a search for a fragment's layers with the learned potential PET-MAD (104 atoms): 2,033 s on 16 vCPUs (AMD EPYC).", "anneals by molecular dynamics, and relaxations with a learned potential, and not DFT (84 atoms): 94 s on one shared H100.", "relaxations with a learned potential, and not DFT, 2 runs (84 to 89 atoms): 1 to 15 s each on one shared H100.", "rev-vdW-DF2 relaxation of a slab in our DFT code, 9 runs (84 to 89 atoms): 54 to 325 s each on 16 vCPUs (AMD EPYC, Intel Xeon).", "rev-vdW-DF2 single point on a slab in our DFT code, with a search for lower electronic states, 4 runs (84 to 89 atoms): 22 to 727 s each on 16 vCPUs (AMD EPYC, Intel Xeon).", "a search for a fragment's poses with the learned potential PET-MAD (89 atoms): 270 s on 16 vCPUs (Intel Xeon).", "r²SCAN+rVV10 single point on a slab in our DFT code, with a search for lower electronic states, 2 runs (84 to 89 atoms): 233 to 445 s each on 16 vCPUs (Intel Xeon).", "optB88-vdW single point on a slab in our DFT code, with a search for lower electronic states, 2 runs (84 to 89 atoms): 59 to 70 s each on 16 vCPUs (AMD EPYC, Intel Xeon).", "RPBE single point on a slab in our DFT code, with a search for lower electronic states, 2 runs (84 to 89 atoms): 51 to 61 s each on 16 vCPUs (AMD EPYC, Intel Xeon).", "rev-vdW-DF2 force constants of an adsorbate by finite differences in our DFT code (89 atoms): 435 s on 16 vCPUs (AMD EPYC)."]}